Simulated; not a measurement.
{"film": "amorphous In–Si–Zn oxide (In:Si:Zn = 3:1:2)", "defect": "an oxygen vacancy", "series": "Oxygen vacancies in amorphous In–Si–Zn oxide (In:Si:Zn = 3:1:2), from site to site", "method": "Plane-wave PAW DFT in our DFT code, at the one k-point (¼, ¼, ¼) and at the film's own fixed lattice. r²SCAN found the structures, with the middle of a smooth cutoff at 330 eV in the searches and then at 540 eV. HSE06, DD-PBE0 and HISS are single points at those structures, at 510 eV. DD-PBE0 has 1/ε∞ = 0.282 of exact exchange, by the film's calculated ε∞, and HISS is a double range-separated hybrid. An even number of electrons was relaxed without spin, and then tested for a lower magnetic state in r²SCAN, but in the hybrids only at saddles with a narrow gap. \"HSE06, relaxed\" is no single point, but has each structure converged again in HSE06. At each charge DFT relaxed starting structures about the site, and for a full shell that stayed there a learned potential proposed more. The lowest form at the site was taken, which needn't be the lowest in the cell. Where hops were searched, it then settled, step by step, into any lower minimum that it reaches with its electrons kept, either over less than 0.2 eV or, if that minimum is no hop away, by a way no higher than its lowest hop. Values are for the settled form unless they say otherwise. A vacancy lies at that O site of the perfect film which is left over when all O are matched to those by the least movement, so it can move while trapped electrons stay on some of the same metals. An ionised one often settles at another site, and its main level then includes that move. Annealing, which wasn't done, would let an ionised one find lower sites and the glass close up further about it, and so raise its levels. Where no other start held two electrons, some moved metals or an O by 1 to 3 Å to make room for them, and how fast such a form arises is unknown. A formation energy has the Fermi level at the conduction edge, counts O from ½O₂ and H from ½H₂ at rest, and has Kumagai and Oba's correction for a charge's images. A level (q/q′) is the Fermi level at which those charges tie. Levels are counted from the same method's conduction edge in the perfect cell, with its atoms at rest, so a negative one is in the gap and a positive one in the band. That edge is at Γ, from a 2×2×2 mesh. Electrons that spread over more than a quarter of the atoms are the band's, and give no value. Atoms' shares and charges, lengths and harmonic wavenumbers are r²SCAN's. A free energy adds the ideal gas and three modes for each atom that comes or goes, and no other change in the film's vibrations or edges. To see whether the glass itself had relaxed, each full shell's form was undone, with any missing O put back in the best of up to 25 holes. A form one hop away wasn't, and may include such a gain. It's the end of one of the lowest few hops, and others may end lower. A metal counts as bonded to O and to H within 2.65 and 2.45 Å for In, 2.15 and 1.95 Å for Si and 2.5 and 2.25 Å for Zn. A bond to O is broken or made if it passes that by 0.15 Å on both sides. Coordinates are in Å from the O, the vacant site, the H or the middle of two H.", "film's_making": "The film is modelled by 6 cubic and periodic cells of 145 atoms, with no surface and no hydrogen of their own. They're fully oxidised (In at +3, Si at +4, Zn at +2), so no cation dopes them, and they have no carriers. A learned potential cooled each from a melt, at 30 K/ps from 1,900 to 700 K, at no pressure. Its cations began mixed at random, and cells so small can't show whether they would separate. r²SCAN relaxed the cells to zero pressure, though a cube keeps a shear stress, mostly of 1 to 2 GPa, and aged them: it put a vacancy (neutral, and +2) or a proton at each O, or a hydride beside each metal atom, relaxed, undid that and relaxed again, and kept forms that were over 0.04 eV lower with no O–O or metal–metal bond. A wider search can still find lower ones. A sputtered or ALD film isn't made so, and its structure may differ.", "known_errors": "A random sample of defects was repeated, across some tens of amorphous oxides of In or Sn with various other cations. At the same structures, 34 r²SCAN levels differed in VASP by 0.03 eV, and 70 formation energies by 0.05 (root mean squares; 2 and 4% of the gap). From each method's conduction edge, 136 levels lay on average 0.53 eV higher in r²SCAN than in the RPA with G₀W₀'s edge, and 0.38 higher in HSE06 (20 and 14% of G₀W₀'s gap). DD-PBE0's and HISS's differed from the RPA's by 2 and 4% of it (root mean squares), though their gaps are 19 and 23% wider. None of those was a one-electron level, or that of a hydroxyl's own search. The following tests are of the same methods in amorphous In–Ga–Zn oxides, and not in this film. At 34 sites r²SCAN's search was repeated with twice the effort and another seed. Of their 60 forms, 49 kept their energy within 0.05 eV. Seven came out lower, by up to 0.4 eV (about 30% of r²SCAN's gap), and four higher, by up to 0.75. Forms in five compositions were relaxed again in cells eight times as large, in r²SCAN at the lower cutoff and with no new search. Some bare vacancies then gave their electrons to the band, and fell by 0.4 to 1.5 eV (30% of r²SCAN's gap or more), so the small cell can hold forms that a film wouldn't. They were all three neutral ones whose filled level lay within 0.3 eV of the conduction edge, three of 13 from there to 0.7, and seven of nine at +1 within 0.6, but none of 13 deeper forms. With electrons kept at the defect, 39 levels moved by 0.05 eV (root mean square; 4% of that gap), and 81 formation energies by 0.06, but 20 others, in which more than five atoms move over 0.5 Å, by 0.18 (15%). Where the ionised vacancy barely stays at its site, how far it settles depends on the search. ", "lab_check": "Nothing that this method gives for defects in this film has been checked against measurements. Against six measured amorphous oxides with Sn or Mg, HSE06's gaps were on average 31% too narrow, and HISS's and DD-PBE0's 12 and 15% off (root mean squares). What follows is of the same method in oxides of In, Ga and Zn alone. We found no measured thermodynamic level or formation energy of this defect in an amorphous film, so those and their trends with composition are unchecked. In crystalline ZnO, each method makes the vacancy deep, with no stable +1 charge, as is observed. Its filled level's depth there was 32% (1.0 eV) less than its absorption peak's energy in HSE06, which misses our bar of 0.8 eV, and 9 to 11% less in DD-PBE0 and HISS. With no bar set, 53 neutral vacancies' filled levels in amorphous InGaZnO₄ were compared with the mean optical depths of states in two sorts of transistor, which were put down to vacancies only by comparison with DFT. On average HSE06's were 17 and 31% too shallow, DD-PBE0's 36 and 13% too deep, and HISS's within 15%. HSE06's gap of amorphous InGaZnO₄ is 21% under measured ones, and DD-PBE0's and HISS's are 8 to 9% over.", "cell": {"atoms": "In30 Si10 Zn20 O85", "side_Å": 12.19, "film's_density_g/cm³": 5.81}, "site": "cell 4, site 118 (In2Zn2), an O that was chosen at random, apart from its cell's others", "that_O_in_the_perfect_film": {"its_metals_(and_how_many_O_each_has)": "Zn at 1.96 Å (4 O), Zn at 2.09 Å (4 O), In at 2.11 Å (5 O), In at 2.22 Å (6 O)", "Bader_charge_e": -1.27, "electron's_potential_energy_over_the_mean_at_O_eV": -0.04, "atoms_within_3.5_Å_xyz": "O 0.00 0.00 0.00; Zn -0.38 1.58 1.10; Zn 2.08 -0.03 0.18; In -1.08 -1.36 1.20; In -0.86 -0.24 -2.03; O 1.69 1.49 1.38; O -2.23 1.21 -1.31; O -1.40 0.37 2.52; O 0.68 -1.60 -2.47; O -1.88 -1.94 -1.38; O -0.27 -3.18 0.48; O 2.45 -1.78 1.20; O 2.89 0.11 -1.61; O -0.06 1.51 -3.03"}, "cell's_gap_eV": {"r²SCAN": 1.38, "HSE06": 2.46, "DD-PBE0": 3.46, "HISS": 3.33, "HSE06, relaxed": 2.53}, "calculated_static_permittivity_in_the_correction": 13.3, "charges": [{"charge": "+2", "starting_structures": "27, of which 2 went to another place or bonding", "film's_change": {"furthest_move": "Zn by 0.87 Å", "move_over_0.5_Å": "1 Zn, 6 O and 2 In", "bonds_broken": "2 In–O and 1 Zn–O", "bonds_made": "4 In–O and 3 Zn–O"}, "atoms_within_3.5_Å_xyz": "Zn -0.68 1.68 1.05; O -1.79 1.24 -0.76; O 1.43 1.43 1.20; In -1.05 -0.24 -2.25; Zn 2.55 0.08 0.29; In -1.48 -1.66 1.34; O -1.40 0.30 2.29; O -1.78 -1.80 -1.04; O 0.66 -1.46 -2.35; O -0.20 -3.17 0.56; O 2.48 -1.74 1.19; O 2.91 0.17 -1.64; O -0.15 1.52 -3.01", "formation_energy_eV": {"r²SCAN": 3.5, "HSE06": 3.64, "DD-PBE0": 4.53, "HISS": 4.72, "HSE06, relaxed": 3.68}, "of_which_the_images'_correction_in_r²SCAN_eV": 0.32, "a_lower_form_one_hop_away": {"hop": "the vacancy moves", "barrier_in_r²SCAN_eV": 0.5, "formation_energy_eV": {"r²SCAN": 3.04, "HSE06": 3.27, "DD-PBE0": 4.23, "HISS": 4.51, "HSE06, relaxed": 3.31}}}, {"charge": "+1", "starting_structures": "6, of which 4 gave electrons to the conduction band", "trapped_electrons": {"of_the_highest_filled_level": "In with 5 O has 21% (and gains 0.32 e), Zn with 4 O has 6% (and gains 0.04 e)", "closest_of_those_metals": "In–Zn at 3.06 Å, against 3.02 in the perfect film"}, "film's_change": {"furthest_move": "Zn by 0.85 Å", "move_over_0.5_Å": "1 Zn and 2 O", "bonds_broken": "1 Zn–O", "bonds_made": "1 In–O and 3 Zn–O"}, "trapped_electrons'_Kohn–Sham_level_eV": {"r²SCAN": -0.17, "HSE06": -0.5, "DD-PBE0": -1.3, "HISS": -0.81}, "formation_energy_eV": {"r²SCAN": 3.9, "HSE06": 3.95, "DD-PBE0": 4.46, "HISS": 4.82}, "of_which_the_images'_correction_in_r²SCAN_eV": 0.11}, {"charge": "0", "starting_structures": "35, of which 6 gave electrons to the conduction band", "trapped_electrons": {"of_the_highest_filled_level": "In with 5 O has 25% (and gains 0.74 e), Zn with 3 O has 15% (and gains 0.29 e)", "closest_of_those_metals": "In–Zn at 2.66 Å, against 3.02 in the perfect film"}, "film's_change": {"furthest_move": "O by 0.94 Å", "move_over_0.5_Å": "2 O and 2 Zn", "bonds_broken": "1 In–O and 1 Zn–O", "bonds_made": "2 Zn–O"}, "atoms_within_3.5_Å_xyz": "In -0.98 -1.18 0.98; Zn -0.47 1.42 1.24; O 1.66 1.40 1.37; In -1.03 -0.28 -2.38; Zn 2.60 0.09 0.27; O -2.21 1.11 -1.29; O 0.67 -1.52 -2.44; O -1.85 -1.91 -1.35; O -1.48 0.38 2.71; O -0.23 -3.17 0.49; O 2.53 -1.75 1.21; O 2.98 0.15 -1.65; O -0.09 1.54 -3.06", "trapped_electrons'_Kohn–Sham_level_eV": {"r²SCAN": -0.48, "HSE06": -0.97, "DD-PBE0": -1.83, "HISS": -1.38, "HSE06, relaxed": -1.06}, "formation_energy_eV": {"r²SCAN": 3.72, "HSE06": 3.51, "DD-PBE0": 3.59, "HISS": 3.99, "HSE06, relaxed": 3.49}, "a_lower_form_one_hop_away": {"hop": "the vacancy moves", "barrier_in_r²SCAN_eV": 1.18, "formation_energy_eV": {"r²SCAN": 3.31, "HSE06": 3.03, "DD-PBE0": 3.09, "HISS": 3.41, "HSE06, relaxed": 3.02}}}], "level_(+2/0)_from_the_conduction_edge_eV": {"r²SCAN": 0.11, "HSE06": -0.06, "DD-PBE0": -0.47, "HISS": -0.36, "HSE06, relaxed": -0.09}, "that_level_with_the_lower_forms_one_hop_away_eV": {"r²SCAN": 0.14, "HSE06": -0.12, "DD-PBE0": -0.57, "HISS": -0.55, "HSE06, relaxed": -0.14}, "stable_charge_at_the_conduction_edge,_before_any_hop": {"r²SCAN": "+2", "HSE06": "0", "DD-PBE0": "0", "HISS": "0", "HSE06, relaxed": "0"}, "those_methods_agree_on_it": false, "levels_with_every_charge_at_the_chosen_site_eV": {"(+2/+1)": {"r²SCAN": 0.4, "HSE06": 0.31, "DD-PBE0": -0.07, "HISS": 0.11}, "(+1/0)": {"r²SCAN": -0.18, "HSE06": -0.44, "DD-PBE0": -0.88, "HISS": -0.84}}, "correlation_energy_U_there,_the_second_electron's_level_less_the_first's_eV": {"r²SCAN": -0.58, "HSE06": -0.75, "DD-PBE0": -0.81, "HISS": -0.95}, "notes": ["At charge +2, the film doesn't go back once the defect is undone, but in r²SCAN stays 0.08 eV over where it began.", "At charge +1, in r²SCAN and HSE06, the highest filled level lies over the conduction edge or within 0.6 eV of it, so in a larger cell the band may take its electrons.", "At charge +1, relaxing in HSE06 led to another structure, with a move of 0.9 Å, so that has no value."], "note_on_the_runs": "A run of rough relaxations has up to four, with the time of all and the steps of the longest.", "run_times": ["rough r²SCAN relaxations of a search, in our DFT code, 44 runs (144 to 145 atoms): 50 to 1,461 s each on 4 vCPUs (AMD EPYC, Intel Xeon).", "relaxations with a learned potential, and not DFT, 2 runs (144 atoms): 3 to 6 s each on one shared H100.", "r²SCAN relaxation and single point, in our DFT code, 6 runs (144 to 145 atoms): 126 to 351 s each on 8 vCPUs (AMD EPYC, Intel Xeon).", "single points in HSE06, DD-PBE0, HISS, with the search for lower states, in our DFT code, 3 runs (144 atoms): 528 to 2,046 s each on 16 vCPUs (AMD EPYC).", "HSE06 relaxation and single point, in our DFT code, 3 runs (144 atoms): 235 to 1,076 s each on 16 vCPUs (AMD EPYC, Intel Xeon).", "the molecule O₂ in each method, in our DFT code (2 atoms): 42 s on one H200.", "r²SCAN force constants by finite differences, in our DFT code (145 atoms): 156 s on 8 vCPUs (AMD EPYC).", "single points in HSE06, DD-PBE0, HISS, with the search for lower states, in our DFT code (145 atoms): 36 s on one H100.", "HSE06 relaxation and single point, in our DFT code (145 atoms): 22 s on one H100.", "single points in r²SCAN, HSE06, DD-PBE0, HISS, with the search for lower states, in our DFT code (145 atoms): 92 s on one H100.", "single points in HSE06, with the search for lower states, in our DFT code (145 atoms): 34 s on one H100."]}